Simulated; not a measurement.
{"molecule": "OsI3", "what": "The cross section and rate for the ionisation of osmium triiodide by electrons, with its polarisability, in the gas", "formula": "I3Os", "about": "Each species is calculated as one molecule in vacuum, in its lowest form found. Molecules are chosen to fill series, and some have never been made.", "series": ["The ions of MI3, in the gas", "The ions of OsX3, in the gas", "The ions of OsIₙ, in the gas"], "method": {"structure": "The lowest form found of the neutral, a quartet, from starts that the learned potential OrbMol-v2 proposed. It was relaxed in ωB97X-D3(BJ), in PySCF.", "cross_section": "The binary-encounter-Bethe (BEB) model of Kim and Rudd (Phys. Rev. A 50, 3954), a formula with no fitted constant, on the binding and kinetic energies of Hartree–Fock orbitals from PySCF 2.15.1. Those are in def2-TZVP. The level with the largest share (81%) of the orbital that ωB97X-D3(BJ)'s ion lacks is moved to ωB97M-V's vertical ionisation energy, as is any that lies above that, and the others keep Hartree–Fock's energies, which are often too deep. The rates depend strongly on those levels, so they're rougher than the peak. It's the total over all the ions that a collision gives, but leaves out excitation followed by autoionisation. Orbitals of like energies are listed together. Atoms beyond Ne have that basis uncontracted, and SBKJC core potentials, after Huo and Kim (Chem. Phys. Lett. 319, 576). Ionisation from those cores is left out.", "on_G₀W₀'s_levels": "The same sum, on ωB97X-D3(BJ)'s orbitals in that basis, with their binding energies from PySCF's G₀W₀ (density-fitted, by analytic continuation), and with no level moved. Each estimates a band of the photoelectron spectrum, without spin–orbit coupling, though beyond about 20 eV a real band often breaks up into satellites. Levels that DFT puts deeper than 40 eV only keep DFT's energies, and are marked so. A level's make-up is Löwdin's, in the free atoms' orbitals. Each spin has levels of its own, which only roughly stand for the ion's multiplets.", "dipole_and_polarisability": "ωB97M-V without its VV10 term, in PySCF, with all electrons in x2c-TZVPPall and diffuse functions. The polarisability is the electronic part alone, from the dipole in small static fields."}, "checks_against_measurements": ["On 1 measured peak cross section of a transition metal's compound, BEB on Hartree–Fock's levels is off by 0.30 Å² (2.0%), but that is too few to judge. BEB on G₀W₀'s levels is off by 9.7%.", "The rates, and the cross sections away from the peak, aren't checked.", "On 23 measured first photoelectron bands of transition metals' compounds (mostly closed shells), G₀W₀ is off by a mean of 0.25 eV (2.6%) and at most 0.7 eV, which passes the limit of 5% that was set beforehand. Their deeper levels aren't checked.", "On 16 measured polarisabilities (of hydrides, halides, three metallocenes and OsO4), ωB97M-V is off by a mean of 0.31 Å³ (3.6%), which passes the limit of 6% that was set beforehand, as do its trends. It had no case like this one, so this counts as unchecked."], "vertical_ionisation_energy_eV": {"ωB97M-V": 8.43, "PBE0-D3(BJ)": 8.08, "r²SCAN-D4": 7.99, "B2GP-PLYP-D3(BJ)": 8.02, "CCSD(T)": 8.18}, "Hartree–Fock_orbitals_[binding_eV,kinetic_eV,electrons]": [[9.7, 24.6, 1], [10.0, 14.4, 2], [10.0, 21.5, 1], [10.3, 19.5, 1], [10.6, 13.4, 1], [10.6, 37.2, 1, "moved to the ionisation energy"], [11.0, 13.6, 2], [11.0, 18.3, 1], [11.3, 13.1, 2], [11.7, 14.8, 2], [12.1, 17.5, 1], [12.1, 35.4, 1], [13.1, 22.6, 1], [14.0, 21.6, 1], [14.3, 36.3, 1], [15.0, 29.7, 1], [15.3, 49.8, 2], [16.6, 46.3, 1], [24.6, 11.9, 4], [25.3, 10.9, 2], [61.7, 57.1, 3], [67.4, 56.1, 3], [107.6, 43.1, 1], [111.7, 42.2, 1]], "BEB_cross_section_Å²": {"10 eV": 0.179, "12 eV": 1.72, "15 eV": 5.32, "20 eV": 10.4, "30 eV": 16.1, "50 eV": 19.5, "70 eV": 19.5, "100 eV": 18.1, "200 eV": 13.5, "500 eV": 7.55, "1000 eV": 4.49}, "its_peak": {"eV": 58, "Å²": 19.7}, "BEB_rate_coefficient_for_Maxwellian_electrons_m³_per_s": {"kT = 2 eV": {"value": 9e-16, "with_the_methods'_highest_and_lowest_ionisation_energies": [9e-16, 9.5e-16]}, "kT = 3 eV": {"value": 6.6e-15, "with_the_methods'_highest_and_lowest_ionisation_energies": [6.6e-15, 6.9e-15]}, "kT = 5 eV": {"value": 3.8e-14, "with_the_methods'_highest_and_lowest_ionisation_energies": [3.8e-14, 3.9e-14]}, "kT = 10 eV": {"value": 1.7e-13, "with_the_methods'_highest_and_lowest_ionisation_energies": [1.7e-13, 1.7e-13]}}, "on_G₀W₀'s_levels": {"G₀W₀_levels_[binding_eV,kinetic_eV,electrons,make-up]": [[8.4, 43.8, 1, "78% Os 5d"], [8.5, 31.2, 1, "71% I 5p, 27% Os 5d"], [8.8, 30.3, 1, "71% I 5p, 29% Os 5d"], [9.2, 28.8, 1, "73% I 5p, 27% Os 5d"], [9.4, 14.5, 1, "100% I 5p"], [9.5, 44.6, 1, "76% Os 5d"], [9.8, 14.7, 1, "99% I 5p"], [10.0, 13.9, 1, "94% I 5p"], [10.3, 13.5, 1, "95% I 5p"], [10.5, 16.0, 2, "84% I 5p"], [10.6, 13.5, 2, "97% I 5p"], [10.8, 15.4, 1, "97% I 5p"], [11.1, 15.2, 1, "97% I 5p"], [11.5, 21.3, 1, "64% I 5p, 34% Os 5d"], [11.8, 38.4, 2, "71% Os 5d, 29% I 5p"], [12.1, 25.8, 1, "61% I 5p, 33% Os 5d"], [12.7, 19.8, 1, "65% I 5p"], [12.7, 28.6, 1, "52% I 5p, 39% Os 5d"], [12.9, 37.2, 1, "70% Os 5d, 28% I 5p"], [13.2, 22.8, 1, "58% I 5p, 24% Os 5d"], [21.1, 11.8, 3, "96% I 5s"], [21.5, 12.3, 1, "91% I 5s"], [21.7, 10.9, 2, "84% I 5s"], [56.4, 57.0, 3, "99% Os 5p", "DFT's"], [58.5, 56.6, 3, "99% Os 5p", "DFT's"], [98.2, 43.5, 2, "99% Os 5s", "DFT's"]], "BEB_cross_section_Å²": {"10 eV": 0.591, "12 eV": 2.95, "15 eV": 7.45, "20 eV": 13.2, "30 eV": 19.6, "50 eV": 23.0, "70 eV": 22.7, "100 eV": 20.9, "200 eV": 15.4, "500 eV": 8.57, "1000 eV": 5.08}, "its_peak": {"eV": 55, "Å²": 23.1}, "BEB_rate_coefficient_for_Maxwellian_electrons_m³_per_s": {"kT = 2 eV": 1.4e-15, "kT = 3 eV": 9.5e-15, "kT = 5 eV": 5e-14, "kT = 10 eV": 2.1e-13}, "agreement": "Its first level, at 8.37 eV, is 1% below ωB97M-V's vertical ionisation energy without its spin–orbit shift. Its peak is 17% above that on Hartree–Fock's levels, and its rate at kT = 3 eV is 43% above theirs."}, "in_ωB97M-V": {"dipole_moment_D": 0.26, "mean_polarisability_Å³": 23.2}, "atoms_in_ωB97X-D3(BJ)_Å": "Os 0.000 0.000 0.000; I -0.551 1.284 -2.033; I -2.030 0.078 1.469; I 2.349 -0.827 -0.284", "run_times": ["ωB97X-D3(BJ) relaxations of a neutral species, with its vibrations, and its single points in four functionals and with spin–orbit coupling, and its ions at that structure, its Hartree–Fock orbitals and its dipole in small fields, in PySCF (4 atoms): 2,692 s on 8 vCPUs (AMD EPYC).", "ωB97X-D3(BJ) single points of a neutral and its cation, with the neutral's Hartree–Fock orbitals and G0W0 levels, in PySCF (4 atoms): 156 s on 8 vCPUs (AMD EPYC)."]}